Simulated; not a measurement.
{"formula": "ZnGeAs2", "space_group": "I-42d", "property": "the elastic constants, and the bulk, shear and Young's moduli", "method": {"name": "small strains, starting from the crystal as relaxed in SCAN", "program": "VASP 6.6.1", "run_in": "SCAN", "as_run": ["VASP strained the relaxed crystal, in SCAN."], "in_general": "The cell is strained slightly along each independent direction, its atoms are relaxed, and the elastic constants are read from the stresses, in the ground state's own method and magnetic order. The moduli are Hill's means for a dense polycrystal at 0 K. They say how a perfect crystal gives at first, and nothing of when it yields or breaks. Our DFT code, VASP or ABINIT gives the forces and stresses, and our own scripts fit the constants to them. Outside our DFT code they also relax the atoms, and they correct VASP's stress for its cutoff."}, "notes": ["VASP strained the relaxed crystal, in SCAN."], "values": {"bulk_modulus_in_GPa": 70, "shear_modulus_in_GPa": 44, "Young's_modulus_in_GPa": 108}, "structure": {"cell": {"a": 5.658, "c": 11.187}, "sites": [["Zn", "4a", 0, 0, 0], ["Ge", "4b", 0, 0, 0.5], ["As", "8d", 0.2493, 0.25, 0.125]], "relaxed_in": "SCAN", "starting_structure": "a measured one from the Crystallography Open Database"}, "notes_on_the_results": {"notes": ["Elastic constants in GPa (atoms relaxed under strains of about 1%, x along a and y in the plane of a and b): C₁₁ = 111, C₁₂ = 49.5, C₁₃ = 50.2, C₃₃ = 109, C₄₄ = 56.4, C₆₆ = 54.9.", "A polycrystal, by Hill's mean: bulk modulus 70.0 GPa, shear modulus 43.6 GPa, Young's modulus 108 GPa, Poisson's ratio 0.24."]}, "run_times": {"this_calculation": ["The learned potential PET-OMat, finite-difference Hessian to precondition DFT's relaxation, 4 runs (8 atoms): 9 to 11 s each on 4 vCPUs (AMD EPYC), summing to 42 s.", "VASP, SCAN relaxation in a fixed cell for the elastic constants, 4 runs (8 atoms, 12×12×12 k-mesh): from 19 min (2 steps) to 93 min (6 steps) on 32 vCPUs, summing to 2.8 h.", "Together these used 91 vCPU-hours."]}}